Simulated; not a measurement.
{"material": "Zn(0001) on TaN-ended Ta₂N(10−11) (ε-Fe₂N structure)", "family": "metal films on conducting carbides and nitrides", "design": {"metal": "Zn(0001)", "substrate": "Ta2N(10-11):TaN"}, "interface": "Zn(0001) on TaN-ended Ta₂N(10−11) (ε-Fe₂N structure)", "metal_structure": "hcp", "model": "A clean film on a clean face, at 0 K. It is strained to a common cell with at least six of its atoms to a layer, and never to a smaller one or a multiple of that, even where the two lattices match, so it usually meets the face at many different sites. The work of adhesion is the work to part them, or twice the metal's surface energy if that is less. The contact angle follows from it by the Young–Dupré equation.", "method": "r²SCAN+rVV10 with PAW at 450 eV, in the DFT code. The learned potential PET-MAD searched for the face's reconstruction and the film's placing, and DFT relaxed the lowest that it found, with the ceramic's lower half held and the film's outer layers rigid. There is no dipole correction. Each material's crystal and surface energy, and an insulator's band edges, were calculated once beforehand, and aren't among this design's timed runs.", "check_against_measurements": {"summary": "The work of adhesion was compared with published wetting, mostly read at second hand (Samsonov 1980, Xiao 1996, Nicholas 1998, Frage 2002, and others). Nearly all is of liquid drops, whose works were divided by 0.78, the median ratio of the liquids' measured tensions to the calculated surface energies. Only six pairs on these crystals were scored, too few for a verdict. Changes between Ag, Cu, Co and Ni on TiN were 0.89 J/m² off, against 1.68 for predicting none. The one change of substrate was 2.7 J/m² off, against a single doubtful angle for Co on ZrN, so the least change is supported only for a change of metal. On TiN and TiC, Ag, Cu, Co and Sn came out 0.5 to 1.2 J/m² too high. Pairs that reacted in the laboratory or were disputed were left out, though some are allowed here, such as Co on TiC. The angle was not scored, and the height is unchecked. Those six are all on the rock salt structure. Two that were found later, Cu on Mo₂C and Ag on Ti₂SnC, were missed by 0.1 and 0.2 J/m². The second was calculated to wet fully, so its value is just twice silver's surface energy. The other structures are unchecked, as are films of Sb, Bi and compounds.", "properties": {"work of adhesion": {"bar": "missed, with an error in a change of 1.30 J/m² where at most 0.45 was allowed, on 4 independent changes where 8 were needed", "least_change_taken_as_resolved": "1.5 J/m²"}}}, "warnings": ["This face's ending names its highest atoms, or an ionic crystal's highest cation, which needn't make up its whole outer plane."], "work_of_adhesion_J_per_m2": 1.15, "work_to_part_J_per_m2": 1.92, "work_to_part_before_sides_relax_J_per_m2": 2.68, "work_to_part_by_PET_MAD_J_per_m2": 1.74, "given_back_as_sides_relax_J_per_m2": {"film": 0.43, "ceramic": 0.34}, "contact_angle_degrees": 0, "metal_surface_energy_J_per_m2": 0.58, "ceramic_surface_energy_mean_of_both_faces_J_per_m2": 3.28, "first_layer_above_highest_ceramic_atom_angstrom": 1.98, "first_layer_to_nearest_ceramic_atom": {"Zn–Ta": {"least_angstrom": 2.62, "mean_angstrom": 2.87, "film_atoms": 12, "film_atoms_near_the_least": 8, "near_means_within_angstrom": 0.35}, "Zn–N": {"least_angstrom": 2.2, "mean_angstrom": 3.01, "film_atoms": 12, "film_atoms_near_the_least": 2, "near_means_within_angstrom": 0.35}}, "in_the_top_angstrom_of_a_cell_of_the_bare_face": "2 N and 2 Ta", "area_angstrom2": 70.9, "film_principal_strains": [0.0084, -0.0123], "angle_as_laid_between_film_shortest_in_plane_bond_and_face_shortest_repeat_degrees": 0.0, "k_mesh": [5, 2, 1], "crystals": ["Ta₂N is indexed in P-31m, with a = 5.279 Å, c = 4.921 Å, as DFT relaxed it. It started from the Materials Project's entry mp-1079438, which PET-MAD relaxed first."], "structure_relaxed_by_PET_MAD": {"cell_angstrom": [[1.931, 4.913, 0.0], [-12.503, 4.913, 0.0], [0.0, 0.0, 29.59]], "elements": ["Ta", "Ta", "Ta", "Ta", "Ta", "Ta", "N", "N", "Ta", "Ta", "N", "N", "Ta", "Ta", "N", "N", "Ta", "Ta", "Ta", "Ta", "Ta", "Ta", "Ta", "Ta", "N", "N", "Ta", "Ta", "N", "N", "Ta", "Ta", "N", "N", "Ta", "Ta", "Ta", "Ta", "Ta", "Ta", "Ta", "Ta", "N", "N", "Ta", "Ta", "N", "N", "Ta", "Ta", "N", "N", "Ta", "Ta", "Zn", "Zn", "Zn", "Zn", "Zn", "Zn", "Zn", "Zn", "Zn", "Zn", "Zn", "Zn", "Zn", "Zn", "Zn", "Zn", "Zn", "Zn", "Zn", "Zn", "Zn", "Zn", "Zn", "Zn", "Zn", "Zn", "Zn", "Zn", "Zn", "Zn", "Zn", "Zn", "Zn", "Zn", "Zn", "Zn", "Zn", "Zn", "Zn", "Zn", "Zn", "Zn", "Zn", "Zn", "Zn", "Zn", "Zn", "Zn"], "positions_angstrom": [[-0.209, 1.63, 5.5], [-5.495, 6.543, 5.5], [-2.83, 2.124, 5.998], [-8.116, 7.037, 5.998], [-5.138, 3.947, 6.497], [-10.424, 8.86, 6.497], [-3.08, 4.065, 6.634], [-10.296, 4.065, 6.634], [-0.985, 4.128, 6.986], [-8.202, 4.128, 6.986], [0.511, 2.659, 7.172], [-6.705, 2.659, 7.172], [-3.323, 6.01, 7.468], [-10.539, 6.01, 7.468], [-1.179, 6.126, 7.834], [-8.396, 6.126, 7.834], [-0.962, 1.324, 8.128], [-6.248, 6.237, 8.128], [-3.303, 3.172, 8.697], [-8.588, 8.086, 8.697], [0.963, 3.393, 9.16], [-6.253, 3.393, 9.16], [-1.378, 5.267, 9.782], [-8.595, 5.267, 9.782], [-1.171, 0.46, 10.05], [-6.457, 5.374, 10.05], [-4.314, 5.486, 10.337], [-11.528, 5.482, 10.322], [-2.827, 3.976, 10.644], [-10.038, 3.975, 10.638], [-1.381, 2.42, 10.963], [-6.66, 7.334, 10.963], [0.768, 2.506, 11.167], [-4.52, 7.428, 11.19], [-4.314, 2.666, 11.446], [-9.6, 7.582, 11.427], [0.577, 4.462, 11.981], [-6.631, 4.474, 12.021], [-2.401, 4.765, 12.612], [-9.608, 4.774, 12.601], [0.592, 1.622, 13.179], [-4.686, 6.544, 13.2], [-2.515, 6.715, 13.437], [-9.745, 6.722, 13.411], [-2.335, 1.783, 13.683], [-7.616, 6.735, 13.691], [1.056, 5.182, 13.906], [-6.135, 5.206, 13.947], [-4.634, 3.725, 14.26], [-9.939, 8.65, 14.23], [-2.503, 3.734, 14.481], [-7.807, 8.689, 14.443], [-0.44, 3.874, 14.72], [-7.702, 4.01, 14.801], [-2.723, 4.833, 16.338], [-1.956, 7.387, 17.109], [-4.25, 6.939, 16.026], [-6.699, 6.775, 16.64], [-3.461, 9.446, 16.864], [-5.968, 9.335, 17.43], [-8.328, 9.118, 16.507], [-10.896, 8.64, 16.854], [-7.322, 11.468, 16.445], [-9.992, 11.226, 16.013], [-12.722, 10.473, 16.948], [-11.626, 12.818, 17.271], [-1.503, 6.151, 19.406], [-0.565, 8.677, 19.314], [-3.089, 8.255, 19.402], [-5.642, 7.812, 19.502], [-3.997, 5.891, 18.653], [-4.614, 10.343, 19.354], [-7.291, 9.903, 19.511], [-9.787, 9.364, 19.373], [-8.179, 7.432, 18.783], [-8.858, 11.82, 18.876], [-11.39, 11.397, 19.38], [-12.361, 8.979, 19.376], [-2.662, 5.216, 21.719], [-1.697, 7.673, 21.719], [-4.264, 7.264, 21.719], [-6.83, 6.854, 21.719], [-3.298, 9.72, 21.719], [-5.865, 9.311, 21.719], [-8.431, 8.901, 21.719], [-10.998, 8.492, 21.719], [-7.466, 11.358, 21.719], [-10.032, 10.948, 21.719], [-12.599, 10.539, 21.719], [-11.633, 12.996, 21.719], [-1.485, 6.172, 24.09], [-0.52, 8.628, 24.09], [-3.086, 8.219, 24.09], [-5.653, 7.81, 24.09], [-4.052, 5.762, 24.09], [-4.687, 10.266, 24.09], [-7.254, 9.857, 24.09], [-9.82, 9.447, 24.09], [-8.219, 7.4, 24.09], [-8.855, 11.904, 24.09], [-11.421, 11.494, 24.09], [-12.387, 9.038, 24.09]]}, "structure_relaxed_by_DFT": {"cell_angstrom": [[1.931, 4.913, 0.0], [-12.503, 4.913, 0.0], [0.0, 0.0, 29.59]], "elements": ["Ta", "Ta", "Ta", "Ta", "Ta", "Ta", "N", "N", "Ta", "Ta", "N", "N", "Ta", "Ta", "N", "N", "Ta", "Ta", "Ta", "Ta", "Ta", "Ta", "Ta", "Ta", "N", "N", "Ta", "Ta", "N", "N", "Ta", "Ta", "N", "N", "Ta", "Ta", "Ta", "Ta", "Ta", "Ta", "Ta", "Ta", "N", "N", "Ta", "Ta", "N", "N", "Ta", "Ta", "N", "N", "Ta", "Ta", "Zn", "Zn", "Zn", "Zn", "Zn", "Zn", "Zn", "Zn", "Zn", "Zn", "Zn", "Zn", "Zn", "Zn", "Zn", "Zn", "Zn", "Zn", "Zn", "Zn", "Zn", "Zn", "Zn", "Zn", "Zn", "Zn", "Zn", "Zn", "Zn", "Zn", "Zn", "Zn", "Zn", "Zn", "Zn", "Zn", "Zn", "Zn", "Zn", "Zn", "Zn", "Zn", "Zn", "Zn", "Zn", "Zn", "Zn", "Zn"], "positions_angstrom": [[-0.209, 1.63, 5.5], [-5.495, 6.543, 5.5], [-2.83, 2.124, 5.998], [-8.116, 7.037, 5.998], [-5.138, 3.947, 6.497], [-10.424, 8.86, 6.497], [-3.08, 4.065, 6.634], [-10.296, 4.065, 6.634], [-0.985, 4.128, 6.986], [-8.202, 4.128, 6.986], [0.511, 2.659, 7.172], [-6.705, 2.659, 7.172], [-3.323, 6.01, 7.468], [-10.539, 6.01, 7.468], [-1.179, 6.126, 7.834], [-8.396, 6.126, 7.834], [-0.962, 1.324, 8.128], [-6.248, 6.237, 8.128], [-3.303, 3.172, 8.697], [-8.588, 8.086, 8.697], [0.963, 3.393, 9.16], [-6.253, 3.393, 9.16], [-1.378, 5.267, 9.782], [-8.595, 5.267, 9.782], [-1.171, 0.46, 10.05], [-6.457, 5.374, 10.05], [-4.31, 5.484, 10.305], [-11.526, 5.478, 10.287], [-2.841, 3.956, 10.621], [-10.055, 3.955, 10.614], [-1.385, 2.414, 10.946], [-6.667, 7.33, 10.944], [0.75, 2.493, 11.148], [-4.535, 7.415, 11.171], [-4.325, 2.655, 11.431], [-9.61, 7.558, 11.414], [0.567, 4.448, 11.964], [-6.651, 4.463, 11.985], [-2.427, 4.735, 12.595], [-9.654, 4.736, 12.588], [0.584, 1.596, 13.14], [-4.7, 6.542, 13.167], [-2.548, 6.687, 13.395], [-9.774, 6.693, 13.365], [-2.355, 1.773, 13.63], [-7.638, 6.708, 13.635], [1.06, 5.166, 13.872], [-6.136, 5.192, 13.918], [-4.647, 3.708, 14.23], [-9.942, 8.613, 14.212], [-2.511, 3.708, 14.436], [-7.815, 8.634, 14.414], [-0.421, 3.841, 14.631], [-7.69, 3.945, 14.68], [-2.719, 4.876, 16.291], [-1.926, 7.416, 16.95], [-4.285, 6.985, 16.045], [-6.724, 6.848, 16.703], [-3.38, 9.535, 16.84], [-5.902, 9.362, 17.248], [-8.327, 9.148, 16.49], [-10.93, 8.678, 16.809], [-7.343, 11.525, 16.598], [-9.916, 11.257, 15.972], [-12.688, 10.519, 16.798], [-11.651, 12.828, 17.116], [-1.446, 6.156, 19.224], [-0.546, 8.674, 19.101], [-3.065, 8.252, 19.227], [-5.61, 7.828, 19.291], [-3.973, 5.861, 18.851], [-4.605, 10.335, 19.197], [-7.293, 9.917, 19.265], [-9.801, 9.42, 19.202], [-8.181, 7.445, 18.937], [-8.878, 11.882, 18.904], [-11.391, 11.436, 19.246], [-12.354, 9.018, 19.179], [-2.643, 5.224, 21.506], [-1.678, 7.681, 21.506], [-4.244, 7.272, 21.506], [-6.81, 6.862, 21.506], [-3.279, 9.728, 21.506], [-5.845, 9.319, 21.506], [-8.412, 8.909, 21.506], [-10.978, 8.5, 21.506], [-7.446, 11.366, 21.506], [-10.013, 10.956, 21.506], [-12.579, 10.547, 21.506], [-11.614, 13.004, 21.506], [-1.466, 6.18, 23.877], [-0.5, 8.636, 23.877], [-3.067, 8.227, 23.877], [-5.633, 7.818, 23.877], [-4.032, 5.77, 23.877], [-4.668, 10.274, 23.877], [-7.234, 9.865, 23.877], [-9.801, 9.455, 23.877], [-8.2, 7.408, 23.877], [-8.835, 11.912, 23.877], [-11.402, 11.502, 23.877], [-12.367, 9.046, 23.877]]}, "work_of_adhesion_is_capped": "The calculated work to part is larger than the metal's own work of cohesion, so the work of adhesion is the latter. The work to part is the interface's, and a margin of under about 0.1 J/m² doesn't settle which would break first.", "run_times": ["search of a film's placings with PET-MAD (102 atoms): 101 s on 16 vCPUs (AMD EPYC).", "r²SCAN+rVV10 relaxation of a slab, 5 runs (48 to 102 atoms): 49 to 293 s each on 16 vCPUs (AMD EPYC, Intel Xeon)."]}